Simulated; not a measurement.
{"formula": "BN", "space_group": "P6_3/mmc", "property": "Seebeck coefficient against doping and temperature", "of": {"carriers": "electrons"}, "method": {"name": "Boltzmann equation at a constant relaxation time, on r²SCAN's bands with spin–orbit coupling and without rVV10", "program": "The DFT code and BoltzTraP2 26.3.1", "known_error": "In our only tests with gaps over 1 eV in r²SCAN, on three oxides and TiCoSb, whose gaps reach 2.2 eV, it fell short of all 14 measured coefficients, typically by a third."}, "notes": ["BoltzTraP2 interpolated the bands from 397 k-points that symmetry leaves distinct, and misses further points near the edges by about 3 meV.", "Each mass is that of one parabolic band with as many electrons and the same conductivity or Seebeck coefficient.", "The values without an axis are for grains of all orientations side by side.", "While one sign of carrier conducts, the coefficient depends on how the relaxation time changes with energy, and not on its length. The second set of values has scattering in proportion to the density of states, which in doped crystals missed measurements by more, nearly always falling short, and sometimes had the wrong sign.", "Doping only moves the Fermi level in the static crystal's bands, which is crude at 10²¹ per cm³. Phonon drag and polarons are left out, and whether the crystal can be so doped or so heated isn't calculated.", "The remaining notes are on the crystal's structure and ground state.", "The gap in r²SCAN+rVV10 is typically 20 to 30% too narrow, by our tests."], "caution": "Some of these results are doubtful; see the notes after them.", "structure": {"cell": {"a": 2.501, "c": 6.525}, "sites": [["B", "2c", "1/3", "2/3", 0.25], ["N", "2d", "1/3", "2/3", 0.75]], "relaxed_in": "r²SCAN+rVV10", "starting_structure": "a measured one from the Crystallography Open Database"}, "values": {"net_doping_per_cm3": [1e+18, 1e+19, 1e+20, 1e+21], "seebeck_coefficient_microvolt_per_K": {"300 K": [-605, -408, -215, -67], "600 K": [-692, -494, -298, -123], "900 K": [-746, -548, -351, -167]}, "seebeck_coefficient_with_scattering_by_density_of_states_microvolt_per_K": {"300 K": [-562, -365, -178, -45], "600 K": [-649, -451, -256, -87], "900 K": [-697, -498, -302, -119]}, "seebeck_coefficient_by_axis_microvolt_per_K": {"a": {"300 K": [-604, -406, -214, -66], "600 K": [-690, -492, -296, -121], "900 K": [-743, -545, -348, -164]}, "c": {"300 K": [-622, -424, -231, -76], "600 K": [-712, -514, -318, -141], "900 K": [-771, -573, -376, -190]}}, "conductivity_over_relaxation_time_1e18_per_ohm_m_s": {"300 K": [0.044, 0.44, 4.4, 44], "600 K": [0.044, 0.44, 4.4, 43], "900 K": [0.043, 0.43, 4.3, 43]}, "conductivity_over_relaxation_time_by_axis_1e18_per_ohm_m_s": {"a": {"300 K": [0.061, 0.61, 6.1, 59], "600 K": [0.06, 0.6, 6.0, 58], "900 K": [0.059, 0.59, 5.8, 57]}, "c": {"300 K": [0.01, 0.1, 1.1, 13], "600 K": [0.012, 0.12, 1.2, 14], "900 K": [0.013, 0.13, 1.3, 14]}}, "fermi_level_above_the_conduction_band_bottom_eV": {"300 K": [-0.12, -0.06, 0.01, 0.15], "600 K": [-0.29, -0.17, -0.04, 0.14], "900 K": [-0.48, -0.3, -0.12, 0.11]}, "conductivity_mass_in_electron_masses": {"300 K": [0.64, 0.64, 0.64, 0.64], "600 K": [0.64, 0.64, 0.64, 0.65], "900 K": [0.65, 0.65, 0.65, 0.66]}, "seebeck_mass_in_electron_masses": {"300 K": [2.4, 2.4, 2.4, 2.3], "600 K": [2.3, 2.3, 2.3, 2.3], "900 K": [2.4, 2.4, 2.4, 2.4]}, "highest_power_factor_over_relaxation_time_1e10_W_per_m_K2_s": {"300 K": 24, "600 K": 66, "900 K": 120}, "doping_at_that_power_factor_per_cm3": {"300 K": 3e+20, "600 K": 9e+20, "900 K": 1e+21}, "seebeck_coefficient_at_that_power_factor_microvolt_per_K": {"300 K": -136, "600 K": -130, "900 K": -167}, "gap_of_these_bands_eV": 4.76}, "ground_state": {"method": "r²SCAN+rVV10", "program": "dft", "energy_above_hull_meV_per_atom": 0, "magnetic_order": "none"}, "notes_on_the_results": {"notes": ["The bands have a gap of 4.76 eV, against a gap of 4.76 eV without spin–orbit coupling.", "Within 0.3 eV of their bottom, the conduction bands have minima at M (3 valleys). Valleys with a barrier of under 15 meV between them count as one.", "The highest power factor is sought among the dopings of 10¹⁷ to 10²¹ per cm³ that give the coefficient the carriers' own sign, and leave the Fermi level within 0.5 eV of the gap. At 900 K it is still rising at one of those limits."]}, "run_times": {"this_property": ["r²SCAN single point, 2 runs (4 atoms): 1 s (324 k-points) and 2 s (1,350 k-points) on 4 vCPUs (AMD EPYC).", "r²SCAN single point with band energies, 3 runs (4 atoms, 324 k-points): from 1 s (bands at 38 k-points) to 2 s (bands at 140 k-points) on 4 vCPUs (AMD EPYC), summing to 4 s.", "r²SCAN+SOC single point with band energies, 3 runs (4 atoms, 324 k-points): from 7 s (bands at 190 k-points) to 9 s (bands at 108 k-points) on 4 vCPUs, summing to 23 s.", "BoltzTraP2, band interpolation and Boltzmann transport (4 atoms, 4 bands, 397 irreducible k-points): 14 s on 4 vCPUs (AMD EPYC).", "BoltzTraP2, band interpolation and search for valleys (4 atoms, 4 bands, 397 irreducible k-points): 11 s on 4 vCPUs (AMD EPYC).", "Together these used 3.7 vCPU-minutes."]}}